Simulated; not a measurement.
{"material": "amorphous SiO₂/largely crystalline HfO₂ with an oxide layer of 75% V and 25% Tc", "family": "dipole layers between amorphous silica and largely crystalline hafnia", "design": {"dopant": "Tc", "codopant": "V", "share": 75}, "added_cations_1e14_per_cm2": {"Tc": 1.81, "V": 5.44}, "method": "Learned potentials made this structure. NEP89 quenched the two films, and PET-MAD relaxed them, and then, with every mass set to 25 u, melted the middle of the stack at 5000 K, held it at 3200 K for 4.5 ps, cooled it to 1400 K in 9 ps and then to 100 K, and relaxed it. r²SCAN at 500 eV (PAW, Γ point, dipole correction) then relaxed it for up to 12 steps, towards 0.12 eV/Å. Atoms tagged 0 stayed where the potentials put them, and those tagged 2 moved as one body. The undoped stacks' and crystalline oxides' values were calculated beforehand in the DFT code, with the same PAW files. A threshold shift is the vacuum step of a blank, which is the same stack with a layer of HfO₂, less this stack's. In trials with Tc alone, no chain of bonds joined the silica to the hafnia in 8 of 11 cells. The shift of such a cell is that of two separate faces with the oxide between them, and not of a bonded gate stack.", "check_against_measurements": "This method missed its check: for six elements, differences between mean shifts were 0.32 V off, where 0.25 was allowed and predicting no change gives 0.44. That supports a large change's direction, and not its size. The other quantities are unchecked. No measured shift was compared for Tc. No measured shift was compared for V.", "limits": "There is no silicon channel, gate metal or fixed charge, and the layer was put at the interface by hand. The potentials have no explicit long-range electrostatics. PET-MAD's energies favour large dipoles more than r²SCAN's do, so it probably exaggerates differences between layers. The slab's free faces can set its gap. The melt's height is fixed by an assumed volume for each oxide, which the added thickness mostly repeats.", "note": "This is one small glass. Its step scatters from glass to glass by 0.6 to 1.2 V, depending on the layer, so only the mean of many is a prediction. A state's shares are as the DFT code divides it among the atoms, and another division would give other shares.", "zero_of_the_shifts": "The blank only adds HfO₂ to HfO₂, which should shift nothing, yet its vacuum step lies 0.26 ± 0.05 V from that of the stack with no layer, for an unknown cause. So the zero of these shifts is unsure by about that much, and those from the blank were mostly more negative than the measured ones. This layer's mean shift is negative from the blank and positive from the stack with no layer, so the calculation doesn't show which way it moves a threshold.", "r2SCAN": {"vacuum_step_hafnia_less_silica_eV": -0.938, "slab_gap_eV": 1.445, "highest_filled_state_shares": {"O": 0.95, "Si": 0.0, "Hf": 0.05, "V": 0.0, "Tc": 0.0}, "lowest_empty_state_shares": {"O": 0.47, "Si": 0.0, "Hf": 0.01, "V": 0.05, "Tc": 0.46}, "threshold_shift_V": -0.352, "largest_force_left_eV_per_angstrom": 0.093, "dopants": {"Tc": {"effective_coordination_number": 3.84, "oxygen_bond_angstrom": 1.707, "share_of_its_oxygens_on_Si": 0.0, "share_of_its_oxygens_on_Hf": 0.25}, "V": {"effective_coordination_number": 3.76, "oxygen_bond_angstrom": 1.72, "share_of_its_oxygens_on_Si": 0.09, "share_of_its_oxygens_on_Hf": 0.64}}, "Si_O_Si_bridges": 47, "oxygens_on_one_Si": 2, "O_O_bonds": 0}, "structure_from_the_learned_potentials": {"cell_angstrom": [10.5, 10.5, 30.0], "elements": "O O O Si O Si Si Si Si O O O Si O O Si O O Si O Si O O Si O Si O Si O Si O O O O O Si O O Si O Si O O O O O O Si O O O O O O O Si O Si Si Si Si O Si O O O O O Si O O O O Hf O Hf Hf O O O O O O O O O Hf Hf O O O Hf O Hf O O O O Hf O Hf O O O Hf O Hf Hf O O O O Hf Hf Hf O Hf Hf O Hf O O O Hf Hf Hf O O O Hf O Hf O O O O O O O O Hf O O O O O V V O O O V O O O O O V Tc O O V Tc O O O O V O O O O O O", "tags": "101001111001011111000011000010001111110101010010000100011110101101010100221221221222211121211122222122112111212212211112111122121221112121111222111111111111111111111111111111", "positions_angstrom": [[3.13, 5.566, 9.4], [8.64, 5.703, 7.293], [2.482, 10.055, 9.214], [5.654, 4.928, 6.484], [6.681, 10.021, 8.593], [6.032, 0.976, 8.863], [0.782, 4.209, 11.603], [2.233, 6.769, 12.021], [1.736, 4.877, 8.941], [6.353, 4.644, 7.93], [8.553, 8.902, 7.175], [0.74, 2.654, 12.026], [1.719, 0.686, 8.274], [8.342, 0.88, 11.737], [7.724, 6.188, 11.572], [9.269, 10.182, 11.169], [4.674, 0.81, 9.676], [0.282, 0.093, 11.534], [2.967, 1.622, 5.705], [2.766, 3.223, 5.394], [8.082, 9.222, 8.672], [2.188, 3.916, 7.763], [7.78, 7.867, 9.535], [1.148, 1.395, 11.091], [8.873, 7.211, 5.146], [7.969, 4.474, 8.14], [9.904, 9.843, 5.134], [2.728, 4.519, 6.348], [9.873, 4.905, 11.943], [0.227, 0.651, 5.675], [0.451, 7.987, 6.516], [4.494, 1.259, 5.212], [7.659, 3.486, 11.846], [9.148, 10.085, 9.539], [8.465, 4.55, 9.649], [3.063, 7.193, 9.273], [1.055, 1.602, 9.468], [6.221, 8.221, 11.72], [8.563, 2.838, 5.752], [2.711, 1.147, 11.38], [8.208, 5.837, 5.722], [6.934, 1.934, 9.818], [2.876, 1.287, 7.299], [4.045, 1.161, 14.653], [8.455, 3.114, 7.366], [5.592, 3.574, 5.618], [2.015, 5.146, 12.049], [9.53, 8.482, 5.962], [0.432, 0.506, 7.291], [6.58, 5.996, 5.675], [1.726, 0.815, 5.013], [1.99, 7.479, 10.536], [4.114, 5.325, 6.609], [0.811, 6.047, 8.302], [7.326, 1.817, 5.337], [7.658, 7.738, 11.159], [3.982, 9.522, 11.515], [3.48, 0.089, 10.438], [4.674, 8.082, 11.356], [1.43, 6.865, 7.05], [7.214, 1.992, 11.421], [1.761, 5.754, 5.899], [8.414, 4.778, 11.251], [0.858, 4.126, 10.001], [8.563, 4.352, 5.067], [3.822, 7.06, 12.299], [5.712, 1.647, 7.451], [4.508, 7.734, 9.756], [5.797, 2.002, 5.88], [8.797, 8.741, 11.772], [2.737, 7.598, 7.68], [9.898, 2.016, 5.371], [8.228, 3.126, 23.174], [9.702, 10.125, 24.558], [10.277, 7.429, 18.87], [9.704, 3.125, 24.558], [1.865, 8.375, 23.455], [4.13, 10.206, 19.285], [0.498, 4.873, 24.926], [2.978, 6.625, 23.171], [7.29, 8.312, 15.006], [5.699, 6.627, 22.977], [8.557, 1.376, 24.987], [3.306, 4.875, 24.985], [8.226, 6.628, 23.174], [1.35, 3.017, 19.407], [5.382, 3.189, 20.762], [5.744, 6.57, 20.849], [0.497, 8.376, 24.929], [2.806, 1.351, 17.331], [5.698, 10.125, 22.977], [5.465, 10.09, 20.866], [4.377, 8.292, 20.99], [8.227, 8.473, 19.561], [0.451, 3.124, 22.97], [5.746, 1.375, 24.934], [2.98, 3.125, 23.17], [8.557, 8.377, 24.987], [4.452, 3.124, 24.561], [6.901, 1.304, 21.42], [7.115, 1.376, 23.462], [3.305, 1.376, 24.984], [6.97, 10.077, 19.423], [9.507, 10.268, 19.027], [7.117, 4.876, 23.46], [8.993, 6.272, 14.303], [8.21, 6.872, 16.084], [0.304, 10.225, 20.893], [0.449, 10.124, 22.971], [6.773, 4.773, 21.354], [0.449, 6.626, 22.972], [8.558, 4.878, 24.986], [2.892, 1.339, 19.677], [7.113, 8.377, 23.464], [1.867, 4.874, 23.455], [1.655, 1.304, 21.345], [2.656, 4.656, 19.373], [0.02, 3.284, 20.824], [9.599, 1.421, 20.972], [4.449, 10.125, 24.561], [1.659, 8.509, 21.298], [9.614, 8.502, 21.025], [1.499, 4.837, 21.288], [0.436, 6.763, 20.85], [1.866, 1.376, 23.454], [9.702, 6.626, 24.558], [9.631, 5.195, 20.468], [5.746, 4.875, 24.931], [1.596, 10.15, 19.334], [4.45, 6.624, 24.561], [5.701, 3.124, 22.976], [2.949, 8.564, 19.548], [6.482, 4.722, 18.69], [2.103, 6.661, 19.666], [3.304, 8.375, 24.983], [6.889, 8.403, 21.295], [0.497, 1.376, 24.926], [4.345, 1.373, 21.149], [1.338, 5.287, 17.744], [3.864, 3.055, 19.338], [7.886, 1.39, 19.721], [2.977, 10.126, 23.171], [8.226, 10.126, 23.174], [5.745, 8.375, 24.936], [6.323, 2.368, 19.234], [0.015, 7.099, 16.123], [5.735, 1.57, 14.115], [0.204, 6.406, 14.417], [6.123, 2.968, 14.731], [4.305, 5.105, 20.64], [8.143, 0.629, 16.89], [6.97, 9.586, 16.098], [6.359, 6.128, 16.372], [7.623, 6.6, 19.722], [5.526, 9.43, 16.698], [8.78, 5.421, 17.623], [1.302, 1.618, 14.977], [8.249, 4.95, 19.118], [9.81, 0.295, 17.297], [2.293, 7.974, 17.572], [5.148, 7.164, 18.828], [0.979, 6.914, 17.68], [2.778, 1.933, 15.7], [0.043, 1.789, 17.366], [6.762, 0.377, 14.793], [3.949, 5.11, 17.661], [8.826, 3.258, 19.354], [5.431, 5.819, 17.793], [1.176, 7.296, 13.153], [0.803, 4.962, 14.58], [0.07, 9.821, 16.175], [5.93, 1.617, 12.345], [8.095, 8.493, 17.375], [3.013, 3.58, 15.702]]}, "structure_after_r2SCAN": {"cell_angstrom": [10.5, 10.5, 30.0], "elements": "O O O Si O Si Si Si Si O O O Si O O Si O O Si O Si O O Si O Si O Si O Si O O O O O Si O O Si O Si O O O O O O Si O O O O O O O Si O Si Si Si Si O Si O O O O O Si O O O O Hf O Hf Hf O O O O O O O O O Hf Hf O O O Hf O Hf O O O O Hf O Hf O O O Hf O Hf Hf O O O O Hf Hf Hf O Hf Hf O Hf O O O Hf Hf Hf O O O Hf O Hf O O O O O O O O Hf O O O O O V V O O O V O O O O O V Tc O O V Tc O O O O V O O O O O O", "tags": "101001111001011111000011000010001111110101010010000100011110101101010100221221221222211121211122222122112111212212211112111122121221112121111222111111111111111111111111111111", "positions_angstrom": [[3.15, 5.578, 9.392], [8.64, 5.703, 7.293], [2.482, 10.064, 9.222], [5.654, 4.928, 6.484], [6.681, 10.021, 8.593], [6.033, 0.976, 8.854], [0.799, 4.261, 11.639], [2.271, 6.837, 12.032], [1.756, 4.889, 8.937], [6.353, 4.644, 7.93], [8.553, 8.902, 7.175], [0.761, 2.697, 12.037], [1.719, 0.686, 8.274], [8.258, 0.826, 11.721], [7.718, 6.187, 11.566], [9.258, 10.184, 11.162], [4.683, 0.83, 9.685], [0.25, 0.152, 11.546], [2.967, 1.622, 5.705], [2.766, 3.223, 5.394], [8.082, 9.222, 8.672], [2.188, 3.916, 7.763], [7.794, 7.862, 9.527], [1.146, 1.432, 11.092], [8.873, 7.211, 5.146], [7.969, 4.474, 8.14], [9.904, 9.843, 5.134], [2.728, 4.519, 6.348], [9.886, 4.952, 11.952], [0.227, 0.651, 5.675], [0.451, 7.987, 6.516], [4.494, 1.259, 5.212], [7.756, 3.462, 11.808], [9.152, 10.086, 9.534], [8.495, 4.571, 9.637], [3.085, 7.204, 9.265], [1.058, 1.618, 9.465], [6.252, 8.256, 11.698], [8.563, 2.838, 5.752], [2.704, 1.161, 11.38], [8.208, 5.837, 5.722], [6.963, 1.954, 9.761], [2.876, 1.287, 7.299], [4.107, 1.753, 14.687], [8.455, 3.114, 7.366], [5.592, 3.574, 5.618], [1.985, 5.225, 12.152], [9.53, 8.482, 5.962], [0.432, 0.506, 7.291], [6.58, 5.996, 5.675], [1.726, 0.815, 5.013], [2.016, 7.491, 10.527], [4.114, 5.325, 6.609], [0.811, 6.047, 8.302], [7.326, 1.817, 5.337], [7.68, 7.738, 11.15], [3.994, 9.538, 11.504], [3.483, 0.111, 10.437], [4.705, 8.109, 11.336], [1.43, 6.865, 7.05], [7.222, 2.009, 11.36], [1.761, 5.754, 5.899], [8.445, 4.796, 11.237], [0.922, 4.164, 10.044], [8.563, 4.352, 5.067], [3.873, 7.071, 12.276], [5.712, 1.647, 7.451], [4.527, 7.758, 9.74], [5.797, 2.002, 5.88], [8.837, 8.724, 11.758], [2.737, 7.598, 7.68], [9.898, 2.016, 5.371], [8.47, 4.076, 23.144], [9.943, 11.074, 24.529], [10.472, 8.345, 18.845], [9.945, 4.075, 24.529], [2.106, 9.324, 23.426], [4.383, 11.131, 19.255], [0.739, 5.823, 24.896], [3.219, 7.574, 23.141], [7.629, 9.058, 14.958], [5.94, 7.576, 22.947], [8.798, 2.326, 24.957], [3.547, 5.825, 24.955], [8.468, 7.578, 23.145], [1.567, 3.935, 19.422], [5.627, 4.136, 20.698], [5.909, 7.53, 20.815], [0.738, 9.325, 24.9], [3.013, 2.331, 17.327], [5.939, 11.075, 22.948], [5.707, 11.029, 20.84], [4.593, 9.239, 20.997], [8.455, 9.405, 19.54], [0.693, 4.074, 22.941], [5.987, 2.324, 24.904], [3.221, 4.075, 23.141], [8.799, 9.327, 24.958], [4.693, 4.074, 24.531], [7.134, 2.25, 21.384], [7.356, 2.326, 23.433], [3.546, 2.326, 24.954], [7.215, 11.016, 19.374], [9.74, 11.216, 18.97], [7.358, 5.826, 23.431], [9.144, 6.726, 14.447], [8.401, 7.613, 16.13], [0.572, 11.158, 20.871], [0.69, 11.074, 22.942], [7.08, 5.692, 21.262], [0.691, 7.575, 22.942], [8.8, 5.827, 24.956], [3.144, 2.268, 19.655], [7.354, 9.326, 23.434], [2.108, 5.823, 23.426], [1.916, 2.222, 21.32], [2.851, 5.577, 19.392], [0.236, 4.224, 20.834], [9.855, 2.332, 20.955], [4.69, 11.074, 24.532], [1.896, 9.443, 21.261], [9.845, 9.456, 20.993], [1.695, 5.785, 21.257], [0.657, 7.727, 20.832], [2.107, 2.325, 23.425], [9.944, 7.575, 24.529], [9.798, 6.175, 20.523], [5.988, 5.824, 24.901], [1.845, 11.075, 19.286], [4.691, 7.573, 24.531], [5.942, 4.074, 22.947], [3.218, 9.474, 19.487], [6.485, 5.735, 18.819], [2.308, 7.598, 19.636], [3.546, 9.325, 24.953], [7.108, 9.378, 21.273], [0.738, 2.326, 24.897], [4.599, 2.319, 21.103], [1.488, 6.158, 17.798], [4.094, 4.004, 19.314], [8.135, 2.315, 19.72], [3.218, 11.075, 23.142], [8.467, 11.076, 23.145], [5.986, 9.325, 24.906], [6.599, 3.306, 19.176], [0.192, 7.85, 16.111], [5.756, 2.094, 13.984], [0.351, 6.878, 14.547], [6.107, 3.594, 14.313], [4.503, 6.039, 20.703], [8.478, 1.381, 16.661], [7.245, 10.321, 16.046], [6.519, 6.99, 16.406], [7.776, 7.588, 19.735], [5.807, 10.097, 16.646], [8.833, 6.267, 17.795], [1.465, 2.625, 14.999], [8.344, 5.85, 19.328], [10.1, 1.196, 17.253], [2.502, 8.838, 17.518], [5.212, 8.15, 18.824], [1.182, 7.797, 17.681], [2.991, 2.796, 15.664], [0.223, 2.735, 17.345], [6.902, 1.108, 14.769], [4.067, 6.044, 17.627], [9.047, 4.205, 19.47], [5.53, 6.773, 17.801], [1.285, 7.523, 13.135], [0.926, 5.464, 14.916], [0.558, 10.689, 16.328], [5.874, 1.776, 12.238], [8.332, 9.304, 17.357], [3.462, 4.384, 15.504]]}, "run_times": ["melt and quench of 2 cells with the learned potential PET-MAD, 64 runs (174 atoms): 2,580 to 5,944 s each on 4 vCPUs (AMD EPYC, Intel Xeon).", "r²SCAN relaxation, 127 runs (174 atoms): 127 to 1,290 s each on 16 vCPUs (AMD EPYC, Intel Xeon).", "HSE06 single point, 4 runs (174 atoms): 1,443 to 2,003 s each on 16 vCPUs (Intel Xeon)."]}